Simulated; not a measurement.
{"formula": "SrZn4Si2", "space_group": "Cmmm", "property": "electric field gradients and quadrupole couplings", "method": {"name": "r²SCAN", "program": "dft", "known_error": "In our tests on 74 crystals, 83 quadrupole couplings of various elements lay typically 10% from the measured ones, and within 25% four times in five, though small ones can be far off."}, "notes": ["The gradients are for atoms at rest. Vzz is the tensor's principal value of largest size. A coupling is the size of eQVzz/h, for the isotope's tabulated quadrupole moment Q (Stone, IAEA, INDC(NDS)-0833, 2021). A site's number counts its element's sites in the structure's order."], "caution": "Some of these results are doubtful; see the notes after them.", "structure": {"cell": {"a": 4.171, "b": 14.288, "c": 4.15}, "sites": [["Sr", "2a", 0, 0, 0], ["Zn", "4i", 0, 0.3089, 0], ["Zn", "4j", 0, 0.1837, 0.5], ["Si", "4j", 0, 0.412, 0.5]], "relaxed_in": "r²SCAN", "starting_structure": "a calculated one from the Alexandria database"}, "values": {"sites": {"Sr": {"Vzz_1e21_V_per_m2": 2.03, "asymmetry": 0.14, "isotope": "87Sr", "quadrupole_coupling_size_MHz": 15.0, "highest_NQR_line_MHz": 2.49}, "Zn1": {"Vzz_1e21_V_per_m2": 3.0, "asymmetry": 0.53, "Vzz_axis": "along a", "isotope": "67Zn", "quadrupole_coupling_size_MHz": 8.84, "highest_NQR_line_MHz": 2.53}, "Zn2": {"Vzz_1e21_V_per_m2": 2.93, "asymmetry": 0.44, "Vzz_axis": "along c", "isotope": "67Zn", "quadrupole_coupling_size_MHz": 8.64, "highest_NQR_line_MHz": 2.5}, "Si": {"Vzz_1e21_V_per_m2": 3.44, "asymmetry": 0.05}}}, "ground_state": {"method": "r²SCAN", "program": "dft", "energy_above_hull_meV_per_atom": 90, "magnetic_order": "none"}, "notes_on_the_results": {"notes": ["At Sr and Si, a coarser mesh of k-points may change the gradient by up to a quarter, or by 0.04 × 10²¹ V/m² where it is small."]}, "run_times": {"this_property": ["r²SCAN single point with electric field gradients, 2 runs (7 atoms): 9 s (1,500 k-points) and 13 s (3,234 k-points) on 16 vCPUs (AMD EPYC)."]}}